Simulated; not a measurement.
{"formula": "C4H4N4O2Zn", "space_group": "P2_1/c", "property": "effective masses", "method": {"name": "r²SCAN+rVV10 without spin–orbit coupling or phonons, as the bare bands' conductivity masses, averaged over each edge's carriers at 300 K", "program": "The DFT code and BoltzTraP2 26.3.1"}, "notes": ["A carrier's mass is the harmonic mean over directions.", "The distance to the next band is the least at one k-point, among the states within 0.1 eV of the edge.", "Coordinates of k are in the reciprocal axes of the conventional cell.", "The remaining notes are on the crystal's structure and ground state.", "The gap in r²SCAN+rVV10 is typically 20 to 30% too narrow, by our tests."], "caution": "Some of these results are doubtful; see the notes after them.", "values": {"electron_mass_mₑ": 6.9, "electron_masses_by_direction_mₑ": {"at 11° from [101]": 3.5, "at 5° from [10−1]": 10, "along b": 18}, "electron_density_of_states_mass_mₑ": 9.1, "effective_density_of_conduction_states_at_300_K_per_cm3": 6.9e+20, "conduction_bottom_at": "near k = (0.53, 0.06, −0.39)", "distance_to_the_next_conduction_band_eV": 0.0, "hole_mass_mₑ": 3.3, "hole_masses_by_direction_mₑ": {"along c": 1.5, "normal to the bc plane": 7.1, "along b": 7.7}, "hole_density_of_states_mass_mₑ": 3.7, "effective_density_of_valence_states_at_300_K_per_cm3": 1.8e+20, "valence_top_at": "zone-boundary point k = (0.5, 0, 0)", "distance_to_the_next_valence_band_eV": 0.0}, "structure": {"cell": {"a": 6.6, "b": 10.367, "c": 8.742, "beta": 100.56}, "sites": [["Zn", "4e", 0.2321, 0.2462, 0.2786], ["C", "4e", 0.0238, 0.5153, 0.7754], ["C", "4e", 0.1745, 0.5742, 0.9024], ["C", "4e", 0.3583, 0.6276, 0.8385], ["C", "4e", 0.4756, 0.1804, 0.5371], ["O", "4e", 0.3114, 0.2259, 0.5716], ["O", "4e", 0.4945, 0.1747, 0.3959], ["N", "4e", 0.0287, 0.1048, 0.2223], ["N", "4e", 0.132, 0.0779, 0.812], ["N", "4e", 0.1283, 0.6145, 0.4015], ["N", "4e", 0.224, 0.506, 0.4217], ["H", "4e", 0.1022, 0.6527, 0.956], ["H", "4e", 0.2252, 0.5027, 0.9926], ["H", "4e", 0.3103, 0.7039, 0.7534], ["H", "4e", 0.428, 0.5527, 0.7762]], "relaxed_in": "r²SCAN+rVV10", "starting_structure": "a measured one from the Crystallography Open Database"}, "ground_state": {"method": "r²SCAN+rVV10", "program": "dft", "energy_above_hull_meV_per_atom": 202, "magnetic_order": "none"}, "notes_on_the_results": {"notes": ["The remaining notes are on the crystal's structure and ground state.", "Its volume ends 5% smaller than in the measured structure from which it began."], "on_the_method": {"known_error": "We have no test on bands as narrow as its electrons' and holes', whose masses depend strongly on the functional, and whose real carriers often hop as small polarons."}}, "run_times": {"this_property": ["r²SCAN+rVV10 single point with band energies, 6 runs (60 atoms, 20 k-points): from 9 s (bands at 1 k-point) to 2.1 min (bands at 320 k-points) on 16 vCPUs (AMD EPYC), summing to 5.0 min.", "BoltzTraP2, band interpolation and Boltzmann transport (60 atoms, 13 bands, 347 irreducible k-points): 4 s on 4 vCPUs (AMD EPYC).", "Together these used 80 vCPU-minutes."]}}